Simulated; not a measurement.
{"series": "Guests in TiSi, on the Ti site", "what_changes": "the guest", "about": "These values are gathered from the members' own records, and the series may have further members that aren't given here. A pair of members is compared in the methods that have both. The methods disagree on it if two put it in opposite orders, each by more than any stated margin, and it's otherwise too close to tell if one is within that margin. Signs are counted likewise. A percentage is null where the mean size is within the margin. Agreement between methods doesn't show that they're right.", "quantities": [{"quantity": "the solution energy from the guest's element, with the replaced atom going to its own pure element, in eV", "methods_and_checks": ["Calculated in the DFT code at 0 K, at r²SCAN's structures, which began from a learned potential's search. The other methods are single points. These solution energies haven't been checked against measurements."], "members": [{"member": "Li", "r²SCAN": 2.13, "PBEsol": 2.13, "RPBE": 1.92, "optB86b-vdW": 2.0}, {"member": "Be", "r²SCAN": 3.45, "PBEsol": 3.37, "RPBE": 3.15, "optB86b-vdW": 3.25}, {"member": "Mg", "r²SCAN": 2.44, "PBEsol": 2.44, "RPBE": 2.26, "optB86b-vdW": 2.31}, {"member": "Al", "r²SCAN": 2.91, "PBEsol": 2.76, "RPBE": 2.67, "optB86b-vdW": 2.74}, {"member": "K", "r²SCAN": 6.22, "PBEsol": 6.0, "RPBE": 6.01, "optB86b-vdW": 5.7}, {"member": "Ca", "r²SCAN": 2.5, "PBEsol": 2.37, "RPBE": 2.36, "optB86b-vdW": 2.16}, {"member": "Sc", "r²SCAN": 0.21, "PBEsol": 0.2, "RPBE": 0.19, "optB86b-vdW": 0.13}, {"member": "V", "r²SCAN": 0.86, "PBEsol": 0.85, "RPBE": 0.8, "optB86b-vdW": 0.86}, {"member": "Cr", "r²SCAN": 1.87, "PBEsol": 1.85, "RPBE": 1.69, "optB86b-vdW": 1.83}, {"member": "Mn", "r²SCAN": 1.69, "PBEsol": 1.87, "RPBE": 1.61, "optB86b-vdW": 1.8}, {"member": "Fe", "r²SCAN": 2.37, "PBEsol": 2.21, "RPBE": 2.06, "optB86b-vdW": 2.19}, {"member": "Co", "r²SCAN": 2.66, "PBEsol": 2.31, "RPBE": 2.23, "optB86b-vdW": 2.3}, {"member": "Ni", "r²SCAN": 2.49, "PBEsol": 2.29, "RPBE": 2.13, "optB86b-vdW": 2.26}, {"member": "Cu", "r²SCAN": 3.11, "PBEsol": 2.97, "RPBE": 2.76, "optB86b-vdW": 2.91}, {"member": "Zn", "r²SCAN": 3.36, "PBEsol": 3.22, "RPBE": 3.06, "optB86b-vdW": 3.17}, {"member": "Ga", "r²SCAN": 3.85, "PBEsol": 3.57, "RPBE": 3.5, "optB86b-vdW": 3.59}, {"member": "Ge", "r²SCAN": 4.55, "PBEsol": 4.03, "RPBE": 3.95, "optB86b-vdW": 4.03}, {"member": "Y", "r²SCAN": 1.21, "PBEsol": 1.11, "RPBE": 1.03, "optB86b-vdW": 1.0}, {"member": "Zr", "r²SCAN": -0.03, "PBEsol": -0.04, "RPBE": -0.08, "optB86b-vdW": -0.05}, {"member": "Nb", "r²SCAN": 0.25, "PBEsol": 0.29, "RPBE": 0.25, "optB86b-vdW": 0.32}, {"member": "Mo", "r²SCAN": 1.06, "PBEsol": 1.02, "RPBE": 0.99, "optB86b-vdW": 1.06}, {"member": "Ru", "r²SCAN": 1.54, "PBEsol": 1.53, "RPBE": 1.41, "optB86b-vdW": 1.55}, {"member": "Rh", "r²SCAN": 1.41, "PBEsol": 1.36, "RPBE": 1.24, "optB86b-vdW": 1.38}, {"member": "Pd", "r²SCAN": 2.0, "PBEsol": 1.83, "RPBE": 1.73, "optB86b-vdW": 1.85}, {"member": "Ag", "r²SCAN": 3.6, "PBEsol": 3.34, "RPBE": 3.25, "optB86b-vdW": 3.33}, {"member": "Cd", "r²SCAN": 3.99, "PBEsol": 3.8, "RPBE": 3.73, "optB86b-vdW": 3.77}, {"member": "In", "r²SCAN": 4.28, "PBEsol": 4.13, "RPBE": 4.11, "optB86b-vdW": 4.15}, {"member": "Sn", "r²SCAN": 4.91, "PBEsol": 4.61, "RPBE": 4.54, "optB86b-vdW": 4.65}, {"member": "Sb", "r²SCAN": 5.39, "PBEsol": 4.9, "RPBE": 4.78, "optB86b-vdW": 4.92}, {"member": "La", "r²SCAN": 3.41, "PBEsol": 3.18, "RPBE": 2.91, "optB86b-vdW": 3.05}, {"member": "Hf", "r²SCAN": 0.07, "PBEsol": 0.1, "RPBE": 0.09, "optB86b-vdW": 0.1}, {"member": "Ta", "r²SCAN": 0.49, "PBEsol": 0.51, "RPBE": 0.49, "optB86b-vdW": 0.55}, {"member": "W", "r²SCAN": 1.54, "PBEsol": 1.45, "RPBE": 1.46, "optB86b-vdW": 1.5}, {"member": "Re", "r²SCAN": 1.8, "PBEsol": 1.77, "RPBE": 1.75, "optB86b-vdW": 1.81}, {"member": "Os", "r²SCAN": 2.14, "PBEsol": 2.12, "RPBE": 2.04, "optB86b-vdW": 2.13}, {"member": "Ir", "r²SCAN": 1.82, "PBEsol": 1.79, "RPBE": 1.68, "optB86b-vdW": 1.8}, {"member": "Pt", "r²SCAN": 2.0, "PBEsol": 1.89, "RPBE": 1.78, "optB86b-vdW": 1.9}, {"member": "Au", "r²SCAN": 3.5, "PBEsol": 3.22, "RPBE": 3.13, "optB86b-vdW": 3.23}, {"member": "Bi", "r²SCAN": 6.15, "PBEsol": 5.62, "RPBE": 5.47, "optB86b-vdW": 5.59}], "agreement": {"margin": 0.05, "all methods": {"on_each_member's_sign": {"agree": 38, "disagree": 0, "too_close_to_tell": 1}, "on_each_pair's_order": {"agree": 706, "disagree": 9, "too_close_to_tell": 26}}, "PBEsol against r²SCAN": {"on_each_member's_sign": {"agree": 38, "disagree": 0, "too_close_to_tell": 1}, "on_each_pair's_order": {"agree": 714, "disagree": 6, "too_close_to_tell": 21}, "mean_difference": -0.134, "mean_absolute_difference_as_percent_of_the_mean_size": 5.8, "mean_absolute_difference_in_changes_between_members_as_percent_of_their_mean_size": 9.5}, "RPBE against r²SCAN": {"on_each_member's_sign": {"agree": 38, "disagree": 0, "too_close_to_tell": 1}, "on_each_pair's_order": {"agree": 720, "disagree": 3, "too_close_to_tell": 18}, "mean_difference": -0.233, "mean_absolute_difference_as_percent_of_the_mean_size": 9.2, "mean_absolute_difference_in_changes_between_members_as_percent_of_their_mean_size": 10.8}, "optB86b-vdW against r²SCAN": {"on_each_member's_sign": {"agree": 38, "disagree": 0, "too_close_to_tell": 1}, "on_each_pair's_order": {"agree": 714, "disagree": 3, "too_close_to_tell": 24}, "mean_difference": -0.164, "mean_absolute_difference_as_percent_of_the_mean_size": 7.0, "mean_absolute_difference_in_changes_between_members_as_percent_of_their_mean_size": 10.7}}}, {"quantity": "the migration barrier of the guest and a vacancy as a pair, along the easiest direction, in eV", "methods_and_checks": ["Calculated in the DFT code at 0 K, at r²SCAN's structures, which began from a learned potential's search. The other methods are single points. In compounds, activation energies were on average 51% off the measured ones, and 9 of 10 were too high. That misses our mark for the values."], "members": [{"member": "Sc", "r²SCAN": 3.2, "PBEsol": 3.22, "RPBE": 2.99, "optB86b-vdW": 3.11}, {"member": "Ti (the host's own)", "r²SCAN": 3.54, "PBEsol": 3.58, "RPBE": 3.3, "optB86b-vdW": 3.46}, {"member": "V", "r²SCAN": 3.33, "PBEsol": 3.51, "RPBE": 3.2, "optB86b-vdW": 3.37}, {"member": "Cr", "r²SCAN": 3.15, "PBEsol": 3.22, "RPBE": 2.95, "optB86b-vdW": 3.1}, {"member": "Mn", "r²SCAN": 3.15, "PBEsol": 3.18, "RPBE": 2.95, "optB86b-vdW": 3.08}, {"member": "Fe", "r²SCAN": 3.15, "PBEsol": 3.22, "RPBE": 2.98, "optB86b-vdW": 3.13}, {"member": "Co", "r²SCAN": 3.21, "PBEsol": 3.22, "RPBE": 3.0, "optB86b-vdW": 3.14}, {"member": "Ni", "r²SCAN": 3.22, "PBEsol": 3.21, "RPBE": 2.99, "optB86b-vdW": 3.13}, {"member": "Cu", "r²SCAN": 3.15, "PBEsol": 3.16, "RPBE": 2.93, "optB86b-vdW": 3.05}, {"member": "Y", "r²SCAN": 3.36, "PBEsol": 3.35, "RPBE": 3.13, "optB86b-vdW": 3.24}, {"member": "Zr", "r²SCAN": 3.47, "PBEsol": 3.53, "RPBE": 3.24, "optB86b-vdW": 3.41}, {"member": "Nb", "r²SCAN": 3.91, "PBEsol": 3.88, "RPBE": 3.67, "optB86b-vdW": 3.75}, {"member": "Mo", "r²SCAN": 3.89, "PBEsol": 3.92, "RPBE": 3.6, "optB86b-vdW": 3.75}, {"member": "Ru", "r²SCAN": 3.3, "PBEsol": 3.29, "RPBE": 3.06, "optB86b-vdW": 3.2}, {"member": "Rh", "r²SCAN": 3.3, "PBEsol": 3.28, "RPBE": 3.06, "optB86b-vdW": 3.19}, {"member": "Pd", "r²SCAN": 3.28, "PBEsol": 3.26, "RPBE": 3.04, "optB86b-vdW": 3.17}, {"member": "Ag", "r²SCAN": 3.27, "PBEsol": 3.23, "RPBE": 3.03, "optB86b-vdW": 3.14}, {"member": "Hf", "r²SCAN": 3.49, "PBEsol": 3.54, "RPBE": 3.25, "optB86b-vdW": 3.42}, {"member": "Ta", "r²SCAN": 4.08, "PBEsol": 4.01, "RPBE": 3.79, "optB86b-vdW": 3.88}, {"member": "W", "r²SCAN": 4.11, "PBEsol": 4.12, "RPBE": 3.79, "optB86b-vdW": 3.92}, {"member": "Re", "r²SCAN": 3.56, "PBEsol": 3.61, "RPBE": 3.26, "optB86b-vdW": 3.41}, {"member": "Os", "r²SCAN": 3.33, "PBEsol": 3.31, "RPBE": 3.09, "optB86b-vdW": 3.22}, {"member": "Ir", "r²SCAN": 3.32, "PBEsol": 3.31, "RPBE": 3.08, "optB86b-vdW": 3.21}, {"member": "Pt", "r²SCAN": 3.31, "PBEsol": 3.29, "RPBE": 3.07, "optB86b-vdW": 3.19}, {"member": "Au", "r²SCAN": 3.33, "PBEsol": 3.27, "RPBE": 3.09, "optB86b-vdW": 3.2}], "agreement": {"margin": 0.05, "all methods": {"on_each_member's_sign": {"agree": 25, "disagree": 0}, "on_each_pair's_order": {"agree": 211, "disagree": 0, "too_close_to_tell": 89}}, "PBEsol against r²SCAN": {"on_each_member's_sign": {"agree": 25, "disagree": 0}, "on_each_pair's_order": {"agree": 218, "disagree": 0, "too_close_to_tell": 82}, "mean_difference": 0.0124, "mean_absolute_difference_as_percent_of_the_mean_size": 1.1, "mean_absolute_difference_in_changes_between_members_as_percent_of_their_mean_size": 18.8}, "RPBE against r²SCAN": {"on_each_member's_sign": {"agree": 25, "disagree": 0}, "on_each_pair's_order": {"agree": 227, "disagree": 0, "too_close_to_tell": 73}, "mean_difference": -0.235, "mean_absolute_difference_as_percent_of_the_mean_size": 6.9, "mean_absolute_difference_in_changes_between_members_as_percent_of_their_mean_size": 13.8}, "optB86b-vdW against r²SCAN": {"on_each_member's_sign": {"agree": 25, "disagree": 0}, "on_each_pair's_order": {"agree": 221, "disagree": 0, "too_close_to_tell": 79}, "mean_difference": -0.102, "mean_absolute_difference_as_percent_of_the_mean_size": 3.1, "mean_absolute_difference_in_changes_between_members_as_percent_of_their_mean_size": 19.0}}}, {"quantity": "the activation energy at a fixed concentration of vacancies, in eV", "methods_and_checks": ["Calculated in the DFT code at 0 K, at r²SCAN's structures, which began from a learned potential's search. The other methods are single points. In compounds, activation energies were on average 51% off the measured ones, and 9 of 10 were too high. That misses our mark for the values."], "members": [{"member": "Sc", "r²SCAN": 3.17, "PBEsol": 3.21, "RPBE": 2.98, "optB86b-vdW": 3.1}, {"member": "V", "r²SCAN": 3.16, "PBEsol": 3.33, "RPBE": 3.04, "optB86b-vdW": 3.21}, {"member": "Cr", "r²SCAN": 2.92, "PBEsol": 2.94, "RPBE": 2.74, "optB86b-vdW": 2.84}, {"member": "Mn", "r²SCAN": 2.93, "PBEsol": 2.93, "RPBE": 2.74, "optB86b-vdW": 2.84}, {"member": "Fe", "r²SCAN": 2.88, "PBEsol": 2.87, "RPBE": 2.69, "optB86b-vdW": 2.79}, {"member": "Co", "r²SCAN": 2.83, "PBEsol": 2.81, "RPBE": 2.63, "optB86b-vdW": 2.73}, {"member": "Ni", "r²SCAN": 2.84, "PBEsol": 2.86, "RPBE": 2.67, "optB86b-vdW": 2.78}, {"member": "Cu", "r²SCAN": 2.85, "PBEsol": 2.91, "RPBE": 2.69, "optB86b-vdW": 2.79}, {"member": "Y", "r²SCAN": 3.22, "PBEsol": 3.27, "RPBE": 3.03, "optB86b-vdW": 3.16}, {"member": "Zr", "r²SCAN": 3.42, "PBEsol": 3.48, "RPBE": 3.2, "optB86b-vdW": 3.36}, {"member": "Nb", "r²SCAN": 3.8, "PBEsol": 3.78, "RPBE": 3.56, "optB86b-vdW": 3.65}, {"member": "Mo", "r²SCAN": 3.62, "PBEsol": 3.67, "RPBE": 3.35, "optB86b-vdW": 3.49}, {"member": "Ru", "r²SCAN": 2.78, "PBEsol": 2.82, "RPBE": 2.62, "optB86b-vdW": 2.73}, {"member": "Rh", "r²SCAN": 2.78, "PBEsol": 2.82, "RPBE": 2.62, "optB86b-vdW": 2.73}, {"member": "Pd", "r²SCAN": 2.81, "PBEsol": 2.85, "RPBE": 2.65, "optB86b-vdW": 2.76}, {"member": "Ag", "r²SCAN": 2.86, "PBEsol": 2.89, "RPBE": 2.69, "optB86b-vdW": 2.79}, {"member": "Hf", "r²SCAN": 3.45, "PBEsol": 3.5, "RPBE": 3.21, "optB86b-vdW": 3.38}, {"member": "Ta", "r²SCAN": 3.96, "PBEsol": 3.89, "RPBE": 3.68, "optB86b-vdW": 3.76}, {"member": "W", "r²SCAN": 3.83, "PBEsol": 3.85, "RPBE": 3.53, "optB86b-vdW": 3.65}, {"member": "Re", "r²SCAN": 3.09, "PBEsol": 3.19, "RPBE": 2.84, "optB86b-vdW": 2.98}, {"member": "Os", "r²SCAN": 2.75, "PBEsol": 2.8, "RPBE": 2.59, "optB86b-vdW": 2.7}, {"member": "Ir", "r²SCAN": 2.73, "PBEsol": 2.77, "RPBE": 2.57, "optB86b-vdW": 2.67}, {"member": "Pt", "r²SCAN": 2.73, "PBEsol": 2.78, "RPBE": 2.57, "optB86b-vdW": 2.68}, {"member": "Au", "r²SCAN": 2.75, "PBEsol": 2.81, "RPBE": 2.59, "optB86b-vdW": 2.71}], "agreement": {"margin": 0.05, "all methods": {"on_each_member's_sign": {"agree": 24, "disagree": 0}, "on_each_pair's_order": {"agree": 217, "disagree": 1, "too_close_to_tell": 58}}, "PBEsol against r²SCAN": {"on_each_member's_sign": {"agree": 24, "disagree": 0}, "on_each_pair's_order": {"agree": 217, "disagree": 1, "too_close_to_tell": 58}, "mean_difference": 0.0363, "mean_absolute_difference_as_percent_of_the_mean_size": 1.5, "mean_absolute_difference_in_changes_between_members_as_percent_of_their_mean_size": 11.1}, "RPBE against r²SCAN": {"on_each_member's_sign": {"agree": 24, "disagree": 0}, "on_each_pair's_order": {"agree": 226, "disagree": 0, "too_close_to_tell": 50}, "mean_difference": -0.195, "mean_absolute_difference_as_percent_of_the_mean_size": 6.3, "mean_absolute_difference_in_changes_between_members_as_percent_of_their_mean_size": 12.0}, "optB86b-vdW against r²SCAN": {"on_each_member's_sign": {"agree": 24, "disagree": 0}, "on_each_pair's_order": {"agree": 224, "disagree": 0, "too_close_to_tell": 52}, "mean_difference": -0.0783, "mean_absolute_difference_as_percent_of_the_mean_size": 2.7, "mean_absolute_difference_in_changes_between_members_as_percent_of_their_mean_size": 12.5}}}, {"quantity": "the binding energy of the lowest pair of the guest and a vacancy, positive where they attract, in eV", "methods_and_checks": ["Calculated in the DFT code at 0 K, at r²SCAN's structures, which began from a learned potential's search. The other methods are single points. In compounds, activation energies were on average 51% off the measured ones, and 9 of 10 were too high. That misses our mark for the values."], "members": [{"member": "Sc", "r²SCAN": 0.03, "PBEsol": 0.01, "RPBE": 0.01, "optB86b-vdW": 0.01}, {"member": "V", "r²SCAN": 0.16, "PBEsol": 0.17, "RPBE": 0.15, "optB86b-vdW": 0.17}, {"member": "Cr", "r²SCAN": 0.23, "PBEsol": 0.28, "RPBE": 0.21, "optB86b-vdW": 0.25}, {"member": "Mn", "r²SCAN": 0.21, "PBEsol": 0.24, "RPBE": 0.21, "optB86b-vdW": 0.24}, {"member": "Fe", "r²SCAN": 0.28, "PBEsol": 0.35, "RPBE": 0.29, "optB86b-vdW": 0.34}, {"member": "Co", "r²SCAN": 0.38, "PBEsol": 0.41, "RPBE": 0.38, "optB86b-vdW": 0.41}, {"member": "Ni", "r²SCAN": 0.39, "PBEsol": 0.35, "RPBE": 0.32, "optB86b-vdW": 0.35}, {"member": "Cu", "r²SCAN": 0.3, "PBEsol": 0.25, "RPBE": 0.24, "optB86b-vdW": 0.26}, {"member": "Y", "r²SCAN": 0.15, "PBEsol": 0.09, "RPBE": 0.1, "optB86b-vdW": 0.09}, {"member": "Zr", "r²SCAN": 0.05, "PBEsol": 0.05, "RPBE": 0.04, "optB86b-vdW": 0.05}, {"member": "Nb", "r²SCAN": 0.11, "PBEsol": 0.11, "RPBE": 0.1, "optB86b-vdW": 0.1}, {"member": "Mo", "r²SCAN": 0.27, "PBEsol": 0.26, "RPBE": 0.25, "optB86b-vdW": 0.26}, {"member": "Ru", "r²SCAN": 0.52, "PBEsol": 0.47, "RPBE": 0.44, "optB86b-vdW": 0.47}, {"member": "Rh", "r²SCAN": 0.52, "PBEsol": 0.46, "RPBE": 0.44, "optB86b-vdW": 0.46}, {"member": "Pd", "r²SCAN": 0.47, "PBEsol": 0.41, "RPBE": 0.39, "optB86b-vdW": 0.41}, {"member": "Ag", "r²SCAN": 0.41, "PBEsol": 0.34, "RPBE": 0.34, "optB86b-vdW": 0.34}, {"member": "Hf", "r²SCAN": 0.04, "PBEsol": 0.04, "RPBE": 0.04, "optB86b-vdW": 0.04}, {"member": "Ta", "r²SCAN": 0.12, "PBEsol": 0.11, "RPBE": 0.11, "optB86b-vdW": 0.11}, {"member": "W", "r²SCAN": 0.29, "PBEsol": 0.27, "RPBE": 0.26, "optB86b-vdW": 0.27}, {"member": "Re", "r²SCAN": 0.47, "PBEsol": 0.42, "RPBE": 0.41, "optB86b-vdW": 0.43}, {"member": "Os", "r²SCAN": 0.58, "PBEsol": 0.51, "RPBE": 0.5, "optB86b-vdW": 0.52}, {"member": "Ir", "r²SCAN": 0.6, "PBEsol": 0.53, "RPBE": 0.51, "optB86b-vdW": 0.54}, {"member": "Pt", "r²SCAN": 0.58, "PBEsol": 0.51, "RPBE": 0.5, "optB86b-vdW": 0.51}, {"member": "Au", "r²SCAN": 0.58, "PBEsol": 0.46, "RPBE": 0.49, "optB86b-vdW": 0.49}], "agreement": {"margin": 0.05, "all methods": {"on_each_member's_sign": {"agree": 21, "disagree": 0, "too_close_to_tell": 3}, "on_each_pair's_order": {"agree": 219, "disagree": 0, "too_close_to_tell": 57}}, "PBEsol against r²SCAN": {"on_each_member's_sign": {"agree": 21, "disagree": 0, "too_close_to_tell": 3}, "on_each_pair's_order": {"agree": 221, "disagree": 0, "too_close_to_tell": 55}, "mean_difference": -0.0267, "mean_absolute_difference_as_percent_of_the_mean_size": 13.2, "mean_absolute_difference_in_changes_between_members_as_percent_of_their_mean_size": 23.3}, "RPBE against r²SCAN": {"on_each_member's_sign": {"agree": 21, "disagree": 0, "too_close_to_tell": 3}, "on_each_pair's_order": {"agree": 230, "disagree": 0, "too_close_to_tell": 46}, "mean_difference": -0.0421, "mean_absolute_difference_as_percent_of_the_mean_size": 13.3, "mean_absolute_difference_in_changes_between_members_as_percent_of_their_mean_size": 18.0}, "optB86b-vdW against r²SCAN": {"on_each_member's_sign": {"agree": 21, "disagree": 0, "too_close_to_tell": 3}, "on_each_pair's_order": {"agree": 224, "disagree": 0, "too_close_to_tell": 52}, "mean_difference": -0.0258, "mean_absolute_difference_as_percent_of_the_mean_size": 11.9, "mean_absolute_difference_in_changes_between_members_as_percent_of_their_mean_size": 20.0}}}]}